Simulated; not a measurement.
{"formula": "EuTiSbO6", "space_group": "P312", "property": "orbital make-up of the electronic states", "method": {"name": "r²SCAN, with Löwdin's projections of the states", "program": "our DFT code", "known_error": "In our tests on 61 crystals, our DFT code and VASP agreed within 0.05 eV on a centre and 1 point on a share nine times in ten, but another choice of orbitals often changes a share by 10 to 60% of itself, and typically moves a centre by 0.1 eV, or by 0.3 for an early metal's d and 0.7 for a metal's p."}, "notes": ["Our DFT code projects the states on free atoms' orbitals, made orthogonal by Löwdin's method, and our own script averages over energy, so counts and shares are approximate.", "A shell's centre is the mean energy of the middle 80% of its filled states, over all its element's atoms, and its marks are the means around their 10% and 90% points. Its count includes its share of the bonds, so a formally empty shell has one too.", "What a shell has below the lowest energy that is counted, as in the 2s bands of N, O and F, is left out, so its count can be short.", "Energies are from the valence-band top, and states are counted down to −12 eV, or −17 for Sb 5s. A shell may have gaps between its marks, so its centre is a mean and needn't be a level. Weight in a distant band can pull a mark far out, and the centre too.", "The shares of the highest filled and the lowest empty state are means over any states that are degenerate with them. Those within 0.3 eV can differ, since a flatter band nearby can outweigh that state.", "The rest of the states lies in shells that aren't named, such as most elements' outer s, or in no orbital, as between the atoms. Most metals' empty p shells aren't projected on, so their neighbours' counts and shares take in part of that weight.", "The d shell of Eu is wide enough to take in part of the neighbours' states, so its weight in the filled states can be too high.", "These states are calculated without spin–orbit coupling, which would split Eu 4f and Sb 5p.", "The remaining notes are on the crystal's structure and ground state.", "r²SCAN puts Eu's filled 4f levels too high, which narrows the gap of a compound of divalent Eu or closes it, and its volume can be 5% too small. It also binds trivalent Eu too weakly, by about 0.6 eV for each Eu atom beyond its usual error, in our test against measurement.", "Beside the open 4f shell of trivalent Ce, Eu or Yb, the gap in r²SCAN usually opens at the 4f levels, and was 4 to 8 times too narrow in our tests on five oxides.", "r²SCAN can choose the wrong magnetic order, or give one to a crystal that really has none."], "caution": "The crystal's structure or ground state is in some doubt; see the notes after the results.", "structure": {"cell": {"a": 5.194, "c": 4.974}, "sites": [["Eu", "1a", 0, 0, 0], ["Ti", "1d", "1/3", "2/3", 0.5], ["Sb", "1f", "2/3", "1/3", 0.5], ["O", "6l", 0.002, 0.3674, 0.2825]], "relaxed_in": "r²SCAN", "starting_structure": "a calculated one, made by putting other elements into a structure from the Materials Project or the Crystallography Open Database and relaxing it with the learned potential PET-OMat"}, "values": {"filled_shells": {"Eu 5d": {"electrons_per_atom": 1.0, "centre_eV": -2.73, "lower_mark_eV": -4.7, "upper_mark_eV": -1.0}, "Eu 4f": {"electrons_per_atom": 6.2, "centre_eV": -0.9, "lower_mark_eV": -1.7, "upper_mark_eV": -0.2}, "Ti 3d": {"electrons_per_atom": 1.9, "centre_eV": -2.97, "lower_mark_eV": -4.7, "upper_mark_eV": -1.3}, "Sb 5s": {"electrons_per_atom": 0.7, "centre_eV": -7.42, "lower_mark_eV": -7.6, "upper_mark_eV": -6.5}, "Sb 5p": {"electrons_per_atom": 1.0, "centre_eV": -4.42, "lower_mark_eV": -4.8, "upper_mark_eV": -2.9}, "O 2p": {"electrons_per_atom": 4.9, "centre_eV": -2.12, "lower_mark_eV": -4.6, "upper_mark_eV": -0.6}}, "shares_within_0.3_eV_of_the_valence_band_top_percent": {"Eu 4f": 56, "O 2p": 41, "Ti 3d": 1, "the rest": 2}, "shares_within_0.3_eV_of_the_conduction_band_bottom_percent": {"Eu 4f": 86, "O 2p": 12, "Ti 3d": 1, "the rest": 2}, "shares_of_the_highest_filled_state_percent": {"Eu 4f": 52, "O 2p": 44, "Ti 3d": 1, "the rest": 2}, "shares_of_the_lowest_empty_state_percent": {"Eu 4f": 91, "O 2p": 6, "Ti 3d": 1, "the rest": 1}, "other_spins_edge_below_the_valence_band_top_eV": 0.3, "other_spins_edge_above_the_conduction_band_bottom_eV": 2.62, "top_and_bottom_have_opposite_spins": false}, "ground_state": {"method": "r²SCAN", "program": "our DFT code", "energy_above_hull_meV_per_atom": 24, "magnetic_order": "ferromagnetic", "kind_of_order_is_decided_in_this_method": false}, "notes_on_the_results": {"notes": ["The remaining notes are on the crystal's structure and ground state.", "Its Eu has a moment of about 6 μB, which marks it as trivalent, or nearly so. The real trivalent ion has no moment in its ground state, since its orbital moment, which is left out here, cancels its spin. r²SCAN also puts its one empty majority-spin 4f level at or just above the Fermi level, which closes any real gap or makes it far too narrow.", "The magnetic order is undecided, since the lowest states are too close to rank with confidence.", "A distortion to a lower symmetry strains the crystal by up to 0.8% and shifts atoms by up to 0.02 Å, which is averaged out in the structure that is given."]}, "run_times": {"this_property": ["Our DFT code, r²SCAN single point with density of states (9 atoms, 294 k-points, 1,859-point k-mesh for the density of states, spin-polarised): 2.1 min on 16 vCPUs (Intel Xeon)."]}}